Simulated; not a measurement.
{"formula": "MgAg2Al", "space_group": "P4/mmm", "property": "plasma frequency and Fermi velocity", "method": {"name": "r²SCAN", "program": "The DFT code and BoltzTraP2 26.3.1", "known_error": "In our tests on 28 metals, its plasma frequencies missed the measured ones by 13% in the median and were mostly too high, most of all in the magnets Fe and FeSn, at 1.7 and 2.6 times the measured."}, "notes": ["BoltzTraP2 interpolated the bands from 294 irreducible k-points. The sums over the Fermi surface are at 300 K, without spin–orbit coupling. The plasma frequency is Drude's, unscreened. All electrons are taken to have one mean free path λ, which isn't calculated. Correlations that make electrons heavier are left out."], "values": {"plasma_frequency_eV": 7.26, "rms_fermi_velocity_1e5_m_per_s": 12.7, "resistivity_times_mean_free_path_1e-16_ohm_m2": 12.6, "lowest_plasma_frequency_eV": 7.01, "highest_plasma_frequency_eV": 7.73, "resistivity_times_mean_free_path_along_best_axis_1e-16_ohm_m2": 11.4, "resistivity_times_mean_free_path_along_worst_axis_1e-16_ohm_m2": 13.2}, "structure": {"cell": {"a": 4.495, "c": 3.331}, "sites": [["Mg", "1a", 0, 0, 0], ["Ag", "2e", 0, 0.5, 0.5], ["Al", "1c", 0.5, 0.5, 0]], "relaxed_in": "r²SCAN", "starting_structure": "a calculated one from the Open Quantum Materials Database"}, "ground_state": {"method": "r²SCAN", "program": "dft", "energy_above_hull_meV_per_atom": 28, "magnetic_order": "none"}, "notes_on_the_results": {"notes": ["The plasma frequency is 7.01 eV in the ab plane and 7.73 along c, with a root mean square of 7.26. On their own k-mesh, these sums have 0.21 states per eV and atom at the Fermi level.", "The resistivity times λ is 13.2 × 10⁻¹⁶ Ω m² in the ab plane and 11.4 along c, with a harmonic mean of 12.6.", "The remaining notes are on the crystal's structure and ground state.", "The crystal lies 28 meV per atom above another structure of this formula, one from the Materials Project in space group Fm-3m."]}, "run_times": {"this_property": ["r²SCAN single point with band energies, 3 runs (4 atoms, 648 k-points): from 10 s (bands at 294 k-points) to 11 s (bands at 320 k-points) on 4 vCPUs, summing to 32 s.", "BoltzTraP2, band interpolation and Boltzmann transport, 2 runs (4 atoms, 5 bands): 7 s (120 irreducible k-points) and 7 s (294 irreducible k-points) on 4 vCPUs (AMD EPYC).", "Together these used 3.1 vCPU-minutes."]}}